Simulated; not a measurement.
{"formula": "NaHgF3", "space_group": "P2_13", "property": "effective masses", "method": {"name": "r²SCAN without spin–orbit coupling or phonons, as the bare bands' conductivity masses, averaged over each edge's carriers at 300 K", "program": "The DFT code and BoltzTraP2 26.3.1", "known_error": "We have no test on bands as narrow as its holes', whose masses depend strongly on the functional, and whose real carriers often hop as small polarons, while in our tests the electrons' masses of 12 semiconductors were 8% off HSE06's."}, "notes": ["The distance to the next band is the least at one k-point, among the states within 0.1 eV of the edge.", "Spin–orbit coupling on its heavy atoms can change the masses markedly.", "The remaining notes are on the crystal's structure and ground state.", "The gap of a halide in r²SCAN is typically 25 to 35% too narrow, by our tests.", "With spin–orbit coupling a gap in r²SCAN is usually too narrow, so it needn't be nearer the real one than the gap without."], "caution": "The crystal's structure or ground state is in some doubt; see the notes after the results.", "structure": {"cell": {"a": 6.731}, "sites": [["Na", "4a", 0.3655, 0.3655, 0.3655], ["Hg", "4a", 0.0885, 0.0885, 0.0885], ["F", "12b", 0.0284, 0.2679, 0.3744]], "relaxed_in": "r²SCAN", "starting_structure": "a calculated one from the Alexandria database"}, "values": {"electron_mass_mₑ": 0.49, "electron_density_of_states_mass_mₑ": 0.49, "effective_density_of_conduction_states_at_300_K_per_cm3": 8.6e+18, "conduction_bottom_at": "Γ", "distance_to_the_next_conduction_band_eV": 2.64, "hole_mass_mₑ": 3.2, "hole_density_of_states_mass_mₑ": 16, "effective_density_of_valence_states_at_300_K_per_cm3": 1.5e+21, "valence_top_at": "X", "distance_to_the_next_valence_band_eV": 0.0}, "ground_state": {"method": "r²SCAN", "program": "dft", "energy_above_hull_meV_per_atom": 20, "magnetic_order": "none"}, "notes_on_the_results": {"notes": ["Two bands meet at the valence top, to within 5 meV.", "The remaining notes are on the crystal's structure and ground state.", "Another structure of this formula, one built by analogy with a form of NaCdF₃, in space group R3c, lies 7 meV per atom below the crystal."]}, "run_times": {"this_property": ["r²SCAN single point with band energies, 2 runs (20 atoms, 32 k-points): 19 s (bands at 1 k-point) and 30 s (bands at 22 k-points) on 4 vCPUs (Intel Xeon).", "r²SCAN single point with band energies, 5 runs (20 atoms, 32 k-points): from 11 s (bands at 42 k-points) to 79 s (bands at 320 k-points) on 16 vCPUs (Intel Xeon), summing to 3.7 min.", "BoltzTraP2, band interpolation and Boltzmann transport (20 atoms, 6 bands, 416 irreducible k-points): 11 s on 4 vCPUs (Intel Xeon).", "Together these used 63 vCPU-minutes."]}}